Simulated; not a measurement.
{"formula": "Sc2CoAuGa4", "space_group": "Amm2", "property": "Bader charges", "method": {"name": "r²SCAN, with Bader's analysis of the density", "program": "our DFT code", "known_error": "In our tests on over 100 crystals, our DFT code's and VASP's mean charges of an element differed by 0.01 e in the median, and by about 0.3 e at most, in perchlorates, where our DFT code's match a calculation with all the electrons."}, "notes": ["Sites are numbered by element in the order of the structure's list, and are given only where an element's atoms differ by 0.05 e or more.", "A Bader charge is not an oxidation state: in a salt it's usually smaller, and in an alloy it also counts how the atoms share the space.", "Our own script averages the atoms' charges, and gives any maximum of the density on a bond between two like atoms of a non-metal or metalloid to those atoms.", "Electrons between the atoms, as in an electride, count as an atom's unless the density has a maximum there.", "The values leave out spin–orbit coupling.", "The remaining notes are on the crystal's structure and ground state.", "r²SCAN puts the magnetic metals Cr, Fe and Co too low in energy beside many of their compounds, so one that has been made can seem unstable, most of all where that element is among its competing phases."], "structure": {"cell": {"a": 6.562, "b": 4.14, "c": 9.689}, "sites": [["Sc", "2a", 0, 0, 0], ["Sc", "2b", 0.5, 0, 0.1565], ["Co", "2a", 0, 0, 0.2765], ["Au", "2b", 0.5, 0, 0.869], ["Ga", "4c", 0.1889, 0, 0.7042], ["Ga", "4c", 0.2826, 0, 0.4387]], "relaxed_in": "r²SCAN", "starting_structure": "a calculated one from the Open Quantum Materials Database"}, "values": {"mean_charges_e": {"Sc": 1.57, "Co": -0.83, "Au": -1.56, "Ga": -0.19}, "charges_of_unlike_sites_e": {"Ga1": -0.24, "Ga2": -0.13}, "mean_basin_volumes_Å3": {"Sc": 11.5, "Co": 16.3, "Au": 23.9, "Ga": 17.1}}, "ground_state": {"method": "r²SCAN", "program": "our DFT code", "energy_above_hull_meV_per_atom": 50, "magnetic_order": "none"}, "run_times": {"this_property": ["Our DFT code, r²SCAN single point with Bader charges (8 atoms, 750 k-points): 66 s on 4 vCPUs (AMD EPYC)."]}}